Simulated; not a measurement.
{"formula": "Li4PbPdO6", "space_group": "C2", "property": "orbital make-up of the electronic states", "method": {"name": "r²SCAN, with Löwdin's projections of the states", "program": "our DFT code", "known_error": "In our tests on 61 crystals, our DFT code and VASP agreed within 0.05 eV on a centre and 1 point on a share nine times in ten, but another choice of orbitals often changes a share by 10 to 60% of itself, and typically moves a centre by 0.1 eV, or by 0.3 for an early metal's d and 0.7 for a metal's p."}, "notes": ["Our DFT code projects the states on free atoms' orbitals, made orthogonal by Löwdin's method, and our own script averages over energy, so counts and shares are approximate.", "A shell's centre is the mean energy of the middle 80% of its filled states, over all its element's atoms, and its marks are the means around their 10% and 90% points. Its count includes its share of the bonds, so a formally empty shell has one too.", "What a shell has below the lowest energy that is counted, as in the 2s bands of N, O and F, is left out, so its count can be short.", "Energies are from the valence-band top, and states are counted down to −12 eV, or −17 for Pb 6s. A shell may have gaps between its marks, so its centre is a mean and needn't be a level. Weight in a distant band can pull a mark far out, and the centre too.", "The shares of the highest filled and the lowest empty state are means over any states that are degenerate with them. Those within 0.3 eV can differ, since a flatter band nearby can outweigh that state.", "The rest of the states lies in shells that aren't named, such as most elements' outer s, or in no orbital, as between the atoms. Most metals' empty p shells aren't projected on, so their neighbours' counts and shares take in part of that weight.", "These states are calculated without spin–orbit coupling, which would split Pb 6p.", "The remaining notes are on the crystal's structure and ground state.", "In our tests on compounds of Rh, Ir, Pd, Pt or Au with oxygen or a halogen, the gap in r²SCAN was typically 30 to 50% narrower than HSE06's, which may itself be too wide."], "values": {"filled_shells": {"Pb 6s": {"electrons_per_atom": 0.9, "centre_eV": -6.89, "lower_mark_eV": -7.4, "upper_mark_eV": -3.2}, "Pb 6p": {"electrons_per_atom": 0.9, "centre_eV": -3.7, "lower_mark_eV": -5.3, "upper_mark_eV": -1.5}, "Pd 4d": {"electrons_per_atom": 7.9, "centre_eV": -3.46, "lower_mark_eV": -5.3, "upper_mark_eV": -0.4}, "O 2p": {"electrons_per_atom": 5.0, "centre_eV": -2.23, "lower_mark_eV": -4.9, "upper_mark_eV": -0.6}}, "shares_within_0.3_eV_of_the_valence_band_top_percent": {"O 2p": 66, "Pd 4d": 30, "the rest": 3}, "shares_within_0.3_eV_of_the_conduction_band_bottom_percent": {"O 2p": 46, "Pd 4d": 41, "Pb 6p": 2, "Pb 6s": 1, "the rest": 10}, "shares_of_the_highest_filled_state_percent": {"O 2p": 69, "Pd 4d": 28, "the rest": 2}, "shares_of_the_lowest_empty_state_percent": {"Pd 4d": 43, "O 2p": 42, "Pb 6p": 3, "the rest": 12}}, "structure": {"cell": {"a": 5.284, "b": 9.326, "c": 5.15, "beta": 108.33}, "sites": [["Li", "2a", 0, 0, 0], ["Li", "2a", 0, 0.2895, 0], ["Li", "2a", 0, 0.6174, 0], ["Li", "2b", 0, 0.4701, 0.5], ["Pb", "2b", 0, 0.805, 0.5], ["Pd", "2b", 0, 0.1357, 0.5], ["O", "4c", 0.227, 0.2878, 0.7376], ["O", "4c", 0.2384, 0.1373, 0.2637], ["O", "4c", 0.2274, 0.9818, 0.7403]], "relaxed_in": "r²SCAN", "starting_structure": "a calculated one from the Open Quantum Materials Database"}, "ground_state": {"method": "r²SCAN", "program": "our DFT code", "energy_above_hull_meV_per_atom": 0, "magnetic_order": "none"}, "run_times": {"this_property": ["Our DFT code, r²SCAN single point with density of states (12 atoms, 180 k-points, 2,028-point k-mesh for the density of states): 57 s on 16 vCPUs (Intel Xeon)."]}}